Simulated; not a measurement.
{"material": "amorphous Ti₆₇Si₁₃Y₁₃Ta₇ oxide", "family": "amorphous high-κ oxides", "design": {"base": "Ti", "second": "Ta", "second_percent": 7, "third": "Si", "third_percent": 13, "fourth": "Y", "fourth_percent": 13, "nitrogen": 0}, "nominal_atomic_percent": {"O": 66.33, "Si": 4.38, "Ta": 2.36, "Ti": 22.56, "Y": 4.38}, "method": "One cell of this glass, which learned potentials quenched from the melt and DFT then relaxed. One cell's values scatter about the glass's. Springs kept the hot anions from pairing. So fast a quench leaves more disorder than a real glass has, and the composition may really crystallise or unmix. VASP then calculated the cells in r²SCAN+rVV10 at one k-point, without spin. A cell counts as relaxed if no force is over 0.15 eV/Å. A learned potential proposes how the ions follow a strain or a field, and directions in which it slides are pinned. That can leave one cell's modulus a fifth too high. The moduli are Voigt's averages, an upper bound. Neighbours are counted within 1.32 times the cation's usual distance to its three nearest anions, and their means are over the cations. The mean bond length averages each kind of bond's median. The formation energy is from the elements' crystals and molecules, whose runs had their own cutoff and k-meshes, with no correction. The electrons' responses are plain r²SCAN's. The spectrum is of independent electrons on a finer mesh, with the empty bands raised by HSE06's shift. Tauc's line is fitted where α is 30,000 to 200,000 per cm, and no gap is given where it ends well below the cells' lowest transitions. The index is at 633 nm, from ε∞ in a finite field, with that spectrum's dispersion.", "check_against_measurements": {"summary": "Against measurements on dense films and bulk glasses of oxides and oxynitrides, this method's mean error, and its root-mean-square error in a change, were: density 1% low and 5% (45 cases); Young's modulus 18% low and 21% (29 cases); index 1% high and 3% (34 cases); dielectric constant κ 3% low and 37% (76 cases); Tauc gap 13% low and 23% (31 cases, and 1 with no value). Over amorphous materials of all sorts, they were 1% high and 2% for 50 bond lengths, and 1% high and 13% for 53 coordination numbers. No formation energy or thermal conductivity was compared.", "properties": {"density": {"bar": "met", "least_change_taken_as_resolved": "12%"}, "Young's modulus": {"bar": "missed, with an error in a change of 21% (23% among films), against a bar of 11% and 64% for predicting no change", "least_change_taken_as_resolved": "26%"}, "refractive index": {"bar": "missed, with an error in a change of 4.1% among films, against a bar of 3.5% and 19% for predicting no change", "least_change_taken_as_resolved": "7%"}, "dielectric constant κ": {"bar": "missed, with an error in a change of 37% (45% among films), against a bar of 15% and 90% for predicting no change", "least_change_taken_as_resolved": "57%"}, "Tauc gap": {"bar": "missed, with an error in a change of 23%, against a bar of 9% and 39% for predicting no change", "least_change_taken_as_resolved": "26%"}, "mean bond length": {"bar": "missed, with an error in a change of 2.7% among films, against a bar of 2% and 22% for predicting no change", "least_change_taken_as_resolved": "4%"}, "mean coordination number": {"bar": "missed, with an error in a change of 13% (15% among films), against a bar of 10% and 69% for predicting no change", "least_change_taken_as_resolved": "17%"}}}, "atoms_in_the_cell": {"O": 67, "Si": 4, "Ta": 3, "Ti": 22, "Y": 5}, "density_g_per_cm3": 4.324, "youngs_modulus_gpa": 98.552, "mean_coordination": 5.559, "mean_bond_length_angstrom": 1.984, "formation_energy_ev_per_atom": -3.316, "static_dielectric_constant": 22.358, "refractive_index": 2.18, "tauc_gap_ev": 4.023, "bulk_modulus_gpa": 84.872, "shear_modulus_gpa": 37.717, "electronic_dielectric_constant": 4.517, "hse06_gap_between_levels_at_gamma_ev": 3.833, "failures": [], "structure_from_the_learned_potential": {"cubic_cell_side_angstrom": 10.751, "positions_angstrom": {"O": [[5.23, 8.75, 10.406], [8.125, 8.998, 3.928], [10.727, 9.684, 8.733], [9.11, 2.809, 6.124], [5.501, 2.201, 7.217], [4.551, 0.38, 0.782], [9.34, 0.808, 10.216], [6.151, 3.633, 4.935], [10.344, 9.105, 2.16], [4.003, 6.422, 10.569], [2.697, 8.928, 0.395], [4.426, 4.06, 0.76], [8.596, 8.431, 0.108], [6.613, 8.205, 1.844], [1.847, 0.862, 9.894], [2.553, 9.37, 8.53], [10.549, 7.126, 8.124], [4.586, 1.483, 4.878], [7.825, 10.531, 1.809], [10.022, 4.15, 8.198], [10.711, 1.48, 7.82], [1.469, 10.559, 1.794], [6.527, 5.813, 1.048], [7.772, 1.501, 7.994], [9.921, 1.565, 3.186], [4.378, 4.799, 8.574], [1.256, 3.28, 3.373], [5.021, 6.163, 6.066], [5.316, 10.554, 8.078], [2.172, 7.24, 6.299], [8.556, 5.383, 4.706], [8.744, 3.971, 2.077], [2.819, 5.845, 4.339], [1.357, 6.848, 2.419], [0.811, 3.197, 6.034], [4.653, 7.52, 8.118], [6.386, 6.2, 3.636], [7.356, 1.278, 4.973], [0.371, 7.602, 10.688], [2.949, 1.276, 7.376], [7.368, 4.531, 7.0], [5.586, 10.285, 2.917], [1.99, 3.412, 8.991], [1.556, 4.522, 0.543], [6.658, 2.298, 0.22], [8.334, 9.483, 8.279], [4.498, 2.22, 9.567], [3.692, 3.682, 3.786], [7.478, 7.28, 5.916], [0.543, 5.291, 4.714], [3.074, 4.33, 6.609], [8.894, 6.848, 2.471], [1.078, 9.841, 6.459], [7.965, 6.96, 8.583], [1.812, 8.808, 4.024], [2.722, 1.993, 1.367], [9.295, 5.437, 10.403], [0.175, 2.227, 0.936], [3.466, 9.96, 5.698], [1.632, 0.662, 4.348], [10.38, 7.626, 5.078], [6.047, 9.877, 5.73], [2.306, 6.815, 8.687], [4.314, 6.916, 2.261], [6.781, 10.74, 10.166], [5.658, 2.401, 2.637], [6.887, 4.571, 9.574]], "Si": [[5.87, 6.809, 2.236], [10.409, 2.959, 7.125], [5.002, 2.802, 4.063], [1.976, 9.997, 5.075]], "Ta": [[6.065, 9.899, 0.964], [0.976, 1.501, 2.759], [6.689, 5.532, 5.429]], "Ti": [[9.295, 0.358, 8.601], [8.427, 5.516, 1.256], [2.709, 0.027, 0.529], [3.61, 6.148, 7.204], [4.604, 0.407, 6.361], [5.208, 5.112, 10.259], [2.101, 4.213, 4.961], [8.798, 7.272, 4.507], [1.376, 7.009, 4.386], [3.74, 8.008, 9.684], [5.052, 2.302, 0.912], [1.638, 0.186, 8.109], [7.224, 2.443, 6.342], [1.259, 8.145, 7.65], [6.076, 1.226, 8.963], [3.565, 3.091, 8.126], [8.656, 8.778, 1.93], [1.078, 8.335, 1.387], [9.39, 8.243, 9.239], [1.651, 2.767, 0.069], [8.23, 5.17, 8.623], [6.842, 10.361, 4.17]], "Y": [[2.988, 5.272, 2.133], [0.683, 5.545, 9.553], [8.664, 1.803, 1.24], [9.85, 3.723, 4.178], [6.501, 8.561, 7.519]]}}, "structure_relaxed_by_dft": {"cubic_cell_side_angstrom": 10.738, "positions_angstrom": {"O": [[5.202, 8.727, 10.408], [8.103, 8.986, 3.91], [10.705, 9.68, 8.736], [9.111, 2.804, 6.106], [5.474, 2.206, 7.217], [4.538, 0.383, 0.789], [9.309, 0.811, 10.208], [6.153, 3.632, 4.932], [10.342, 9.095, 2.184], [3.96, 6.399, 10.579], [2.686, 8.914, 0.411], [4.426, 4.054, 0.765], [8.61, 8.442, 0.097], [6.627, 8.192, 1.824], [1.857, 0.847, 9.876], [2.534, 9.34, 8.526], [10.532, 7.126, 8.116], [4.596, 1.471, 4.863], [7.817, 10.529, 1.796], [10.014, 4.138, 8.191], [10.696, 1.472, 7.816], [1.46, 10.557, 1.793], [6.508, 5.801, 1.06], [7.751, 1.508, 7.984], [9.905, 1.57, 3.182], [4.379, 4.784, 8.569], [1.258, 3.302, 3.349], [5.032, 6.18, 6.071], [5.302, 10.54, 8.062], [2.18, 7.233, 6.291], [8.557, 5.379, 4.704], [8.734, 3.975, 2.079], [2.825, 5.835, 4.336], [1.346, 6.821, 2.428], [0.835, 3.185, 6.034], [4.646, 7.497, 8.135], [6.397, 6.211, 3.64], [7.345, 1.283, 4.978], [0.39, 7.574, 10.691], [2.941, 1.267, 7.365], [7.361, 4.522, 6.996], [5.573, 10.244, 2.915], [1.99, 3.405, 8.972], [1.554, 4.513, 0.545], [6.644, 2.293, 0.197], [8.319, 9.471, 8.243], [4.479, 2.21, 9.561], [3.706, 3.676, 3.775], [7.49, 7.276, 5.916], [0.551, 5.285, 4.728], [3.088, 4.328, 6.6], [8.886, 6.839, 2.451], [1.074, 9.832, 6.451], [7.933, 6.949, 8.581], [1.814, 8.801, 4.01], [2.713, 1.999, 1.36], [9.285, 5.44, 10.382], [0.171, 2.22, 0.928], [3.461, 9.945, 5.69], [1.626, 0.675, 4.34], [10.379, 7.631, 5.061], [6.041, 9.856, 5.726], [2.304, 6.786, 8.666], [4.305, 6.924, 2.275], [6.761, 10.711, 10.142], [5.689, 2.391, 2.629], [6.876, 4.57, 9.574]], "Si": [[5.862, 6.811, 2.242], [10.406, 2.952, 7.114], [5.016, 2.794, 4.051], [1.97, 9.994, 5.062]], "Ta": [[6.051, 9.884, 0.967], [0.978, 1.511, 2.745], [6.693, 5.534, 5.43]], "Ti": [[9.265, 0.36, 8.592], [8.41, 5.515, 1.248], [2.705, 0.019, 0.533], [3.605, 6.131, 7.193], [4.601, 0.401, 6.355], [5.193, 5.114, 10.251], [2.101, 4.201, 4.947], [8.794, 7.268, 4.498], [1.386, 7.001, 4.382], [3.711, 7.986, 9.683], [5.043, 2.297, 0.913], [1.625, 0.195, 8.092], [7.221, 2.457, 6.339], [1.263, 8.135, 7.635], [6.06, 1.228, 8.959], [3.575, 3.085, 8.1], [8.654, 8.788, 1.915], [1.08, 8.318, 1.4], [9.379, 8.247, 9.205], [1.646, 2.765, 0.05], [8.223, 5.17, 8.628], [6.829, 10.35, 4.171]], "Y": [[2.989, 5.26, 2.129], [0.681, 5.525, 9.543], [8.644, 1.816, 1.248], [9.84, 3.724, 4.155], [6.48, 8.536, 7.503]]}}, "run_times": ["melt and quench on the learned potential PET-MAD-S 1.6 (with VASP's single points, to correct its pressure), 6 runs (98 to 101 atoms): 7,977 to 9,023 s each on 4 vCPUs (AMD EPYC).", "r²SCAN+rVV10 relaxation in VASP, 6 runs (98 to 101 atoms): 485 to 1,483 s each on 16 vCPUs (AMD EPYC, Intel Xeon).", "r²SCAN response to a field in VASP, 4 runs (98 to 101 atoms): 1,050 to 2,161 s each on 16 vCPUs (AMD EPYC, Intel Xeon).", "r²SCAN+rVV10 force constants in VASP, 4 runs (98 to 101 atoms): 631 to 1,044 s each on 16 vCPUs (AMD EPYC, Intel Xeon).", "r²SCAN+rVV10 elastic constants in VASP, 6 runs (98 to 101 atoms): 964 to 1,559 s each on 16 vCPUs (AMD EPYC, Intel Xeon).", "HSE06 levels in VASP, 4 runs (98 to 101 atoms): 218 to 431 s each on 16 vCPUs (AMD EPYC, Intel Xeon).", "r²SCAN optical spectrum in VASP, 4 runs (98 to 101 atoms): 682 to 736 s each on 16 vCPUs (AMD EPYC)."]}